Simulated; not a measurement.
{"formula": "Mo3S4", "space_group": "R-3", "property": "lattice thermal conductivity", "of": {"temperature_K": 600}, "method": {"name": "the phonons' Boltzmann equation with three-phonon, four-phonon and isotope scattering but none by electrons, and wave-like tunnelling between branches, on forces from r²SCAN", "program": "The DFT code, phono3py 4.13 and FourPhonon 1.3, with our own scripts for the force constants", "known_error": "In our test on six metals, against the lattice's part in published calculations that have the electrons' scattering, three came within 15% and three were about 2 to 4 times too high, and four carbides and nitrides that we checked for their high values were 4 to 9 times too high."}, "notes": ["The conductivity is a mean over directions, for the perfect lattice as it is at 0 K, whether or not that survives to this temperature.", "The force constants were fitted to the forces in 100 randomly displaced supercells, without the long-range forces of Born charges, which need a gap.", "In r²SCAN the crystal has no gap, or one of under 0.1 eV. Heat that electrons carry, which is most of a good metal's, is left out, and so is their scattering of phonons. In our test, InAs, InSb and black phosphorus, whose calculated gaps are under 0.1 eV, came within 13% of their measured conductivities. Cu, TiC and θ-TaN came within 15% of the lattice's part in published calculations that have that scattering, but W was 4 times as high. Al was about 2 to 3.5 times as high as published even without it. TiN, HfN, TaC and NbC, which were checked for their high values, were 4 to 9 times as high as published lattice parts.", "The strongest bonds set the cubic forces' share, which says little of a loosely held atom.", "The carriers' medians are weighted by the heat that each mode carries, and that of the free path needn't be the product of the other two. These medians follow whichever modes still carry the heat, so more scattering can raise them.", "Branches are counted from the lowest at each wavevector.", "The phonons' mesh has 735 wavevectors, and a listed mode's share of the heat is that of all its equivalent wavevectors together. The modes nearest Γ also stand for the longer waves that the mesh misses, so their shares, and those of the lowest frequencies, depend on the mesh.", "Tunnelling between branches is in the conductivity, and is left out of the shares of the heat and of the medians. Tunnelling isn't calculated again for any figure in grains, with one isotope or without four-phonon scattering.", "The grains' walls are taken to scatter every phonon.", "The heat capacity and the diffusivity too are the vibrations' alone.", "The supercells' electrons are smeared by 0.2 eV, which weakens any anomaly that comes from the Fermi surface.", "Wavevectors q are in the reciprocal axes of the conventional cell."], "caution": "Some of these results are doubtful; see the notes after them.", "structure": {"cell": {"a": 9.243, "c": 10.955}, "sites": [["Mo", "18f", 0.0137, 0.1743, 0.3896], ["S", "6c", 0, 0, 0.2206], ["S", "18f", 0.019, 0.3785, 0.2476]], "relaxed_in": "r²SCAN", "starting_structure": "a measured one from the Crystallography Open Database"}, "values": {"conductivity_W_per_m_K": 2.8, "conductivity_by_axis_W_per_m_K": {"a": 2.8, "b": 2.8, "c": 2.8}, "isotopically_pure_conductivity_W_per_m_K": 2.8, "conductivity_in_100_nm_grains_W_per_m_K": 2.1, "lattice_thermal_diffusivity_mm2_per_s": 1.3, "isochoric_heat_capacity_MJ_per_m3_K": 2.07, "heat_carriers": {"median_free_path_nm": 22, "median_speed_km_per_s": 2.6, "median_lifetime_ps": 7.4, "percent_of_heat_capacity_that_carries_half_the_heat": 1.1}, "frequency_below_which_heat_is_carried_cm-1": {"50%": 48, "90%": 117}, "percent_of_heat_by_frequency_cm-1": {"0 to 20": 12, "20 to 40": 25, "40 to 60": 25, "60 to 80": 17, "80 to 100": 6, "100 to 120": 4, "120 to 140": 3, "140 to 160": 1, "160 to 180": 2, "over 180": 4}, "percent_of_heat_by_branch": {"1": 32, "2": 29, "3": 24, "4": 2, "5": 2, "6": 1, "7 to 42": 9}, "modes_that_carry_the_most_heat": [{"branch": 3, "at": "q = (1/7, 0, 0)", "equivalent_wavevectors": 6, "frequency_cm-1": 28, "speed_km_per_s": 4.7, "lifetime_ps": 23, "percent_of_heat": 4.3}, {"branch": 1, "at": "q = (1/7, 0, 0)", "equivalent_wavevectors": 6, "frequency_cm-1": 14, "speed_km_per_s": 2.9, "lifetime_ps": 57, "percent_of_heat": 4.1}, {"branch": 2, "at": "q = (1/7, 0, 0)", "equivalent_wavevectors": 6, "frequency_cm-1": 16, "speed_km_per_s": 3.2, "lifetime_ps": 30, "percent_of_heat": 2.6}, {"branch": 1, "at": "q = (0, 1/7, 1/5)", "equivalent_wavevectors": 6, "frequency_cm-1": 20, "speed_km_per_s": 2.5, "lifetime_ps": 51, "percent_of_heat": 2.5}, {"branch": 2, "at": "q = (1/7, 0, 1/5)", "equivalent_wavevectors": 6, "frequency_cm-1": 20, "speed_km_per_s": 2.6, "lifetime_ps": 48, "percent_of_heat": 2.4}, {"branch": 3, "at": "q = (0, 1/7, 1/5)", "equivalent_wavevectors": 6, "frequency_cm-1": 38, "speed_km_per_s": 4.3, "lifetime_ps": 16, "percent_of_heat": 2.3}, {"branch": 3, "at": "q = (0, 0, 1/5)", "equivalent_wavevectors": 2, "frequency_cm-1": 28, "speed_km_per_s": 4.5, "lifetime_ps": 24, "percent_of_heat": 1.6}, {"branch": 3, "at": "q = (1/7, 0, 1/5)", "equivalent_wavevectors": 6, "frequency_cm-1": 42, "speed_km_per_s": 4.8, "lifetime_ps": 8.6, "percent_of_heat": 1.6}], "heat_capacity_weighted_anharmonic_linewidth_percent_of_frequency": 2.0, "cubic_forces_at_classical_thermal_displacements_percent_of_harmonic": 24, "four_phonon_percent_of_heat_carrying_phonons_scattering": 3, "tunnelling_percent_of_conductivity": 6}, "ground_state": {"method": "r²SCAN", "program": "dft", "energy_above_hull_meV_per_atom": 51, "magnetic_order": "none"}, "notes_on_the_results": {"notes": ["Its phonons live so long that scattering by electrons, which is left out, may well dominate. So the conductivity may be several times too high, and fall too fast with temperature.", "The conductivity would be 3% higher without four-phonon scattering, and 1% lower in the relaxation-time approximation.", "Our own correction for the longest sound waves, which phono3py's mesh samples poorly, gives 10% of the conductivity.", "A separate calculation of its harmonic spectrum, by frozen waves, found no imaginary mode at its own wavevectors.", "The remaining notes are on the crystal's structure and ground state.", "Only estimates put some other structures of this formula higher, so one may still be lower. They rest on stored DFT results in the DFT code's r²SCAN+rVV10, shifted by a fit to the scale of the DFT code's r²SCAN. Only the shift depends on structures that a learned potential relaxed."]}, "run_times": {"this_property": ["Drawing of randomly displaced supercells: 2 s on 4 vCPUs (AMD EPYC).", "r²SCAN single point, 104 runs: from 14 s (42 atoms, 24 k-points) to 1.7 min (70 atoms, 24 k-points) on 16 vCPUs, summing to 63 min.", "phono3py and FourPhonon, phonon Boltzmann transport with three-phonon scattering and randomly sampled four-phonon processes, after a fit of force constants to given forces (14 atoms, 735 three-phonon q-points): 6.1 min on 16 vCPUs (AMD EPYC).", "Together these used 18 vCPU-hours."]}}